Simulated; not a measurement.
{"film": "amorphous In–Ga–Zn oxide (In:Ga:Zn = 1:3:2)", "defect": "one added Cl", "series": "Added Cl atoms in amorphous In–Ga–Zn oxide (In:Ga:Zn = 1:3:2), from site to site", "method": "Plane-wave PAW DFT in our DFT code, at the one k-point (¼, ¼, ¼) and at the film's own fixed lattice. r²SCAN found the structures, with the middle of a smooth cutoff at 330 eV in the searches and then at 540 eV. HSE06, DD-PBE0 and HISS are single points at those structures, at 510 eV. DD-PBE0 has 1/ε∞ = 0.294 of exact exchange, by the film's calculated ε∞, and HISS is a double range-separated hybrid. An even number of electrons was relaxed without spin, and then tested for a lower magnetic state in r²SCAN, but not in the hybrids. \"HSE06, relaxed\" is no single point, but has each structure converged again in HSE06. At each charge DFT relaxed starting structures about the site. Where a first round of those gave a form of the wanted sort, with an even number of electrons, a learned potential proposed more. The lowest form of that sort was taken, which needn't be the lowest in the cell. Where hops were searched, it then settled, step by step, into any lower minimum that it reaches with its charge kept, either over less than 0.2 eV or, if that minimum is no hop away, by a way no higher than its lowest hop. The film wasn't annealed about it. Only the ion Cl⁻ was searched, between the film's atoms or in the place of an O that it pushes out. The first starts lay within about 3.5 Å of the chosen O, and were followed wherever they relaxed to. A formation energy has the Fermi level at the same method's conduction edge, counts Cl from ½Cl₂ at rest, and has Kumagai and Oba's correction for a charge's images. The edges are from a 2×2×2 mesh through Γ. Electrons that spread over more than a quarter of the atoms are the band's, and give no value. Atoms' charges and spins, lengths and harmonic wavenumbers are r²SCAN's, the last with all but the defect's own atoms held. A free energy adds the ideal gases, those atoms' modes and an O₂'s spin states, less the chosen O's three modes for each O of the film that those atoms include or replace, and no other change in the film's vibrations or edges. To see whether the glass itself had relaxed, each of r²SCAN's forms was undone and relaxed, which can miss a gain. A form one hop away wasn't, and may include one. It's the end of a hop that was recorded, and others may end lower. In, Ga and Zn count as bonded to O, F or N within 2.65, 2.35 and 2.5 Å, and to Cl within 0.35 more. Two anions are bonded within 2.1 Å, or 2.3 with Cl. A metal's count of O leaves out an added O₂. Its bond to O is broken or made if it passes that length by 0.15 Å on both sides. Coordinates are in Å from the middle of the defect's anions, or from the O that has most of a lone hole, as are a form's distances to the chosen site and to other forms. The film's change leaves out any atom that is added or taken out, with its bonds.", "film's_making": "The film is modelled by 8 cubic, periodic and stoichiometric cells of 168 atoms, with no surface and no hydrogen of their own. A learned potential cooled each from a melt, at 10 K/ps from 1,900 to 700 K, at no pressure. r²SCAN relaxed the cells to zero pressure, though a cube keeps a shear stress of about 1 GPa, and aged them: it put a vacancy (neutral, and +2) or a proton at each O, or a hydride beside each metal atom, relaxed, undid that and relaxed again, and kept any form that was over 0.04 eV lower with no O–O or metal–metal bond. A wider search can still find lower ones. A sputtered or ALD film isn't made so, and its structure may differ.", "known_errors": "At 30 sites of ten such defects in three compositions, r²SCAN's search was repeated with up to twice the starts and other random shakes. Of their 55 forms, 51 kept their energy within 0.05 eV. The other four differed by 0.3 to 0.5 eV (20 to 35% of r²SCAN's mean gap), two each way, so a search can miss a lower form. In cells four times as large, relaxed again in r²SCAN at the lower cutoff and with no new search, 55 formation energies moved by 0.13 eV, and 39 levels by 0.12 (root mean squares; both about 9% of that gap). Those of charged added O, of two holes and of two trapped electrons moved by up to 0.5. At the same structures, 16 r²SCAN levels differed in VASP by 0.04 eV, and 47 formation energies by 0.08 (root mean squares; 3 and 6% of that gap).", "lab_check": "No energy or level of this defect in an amorphous film was compared with a measurement, so those and their trends with composition are unchecked. In crystals, the enthalpies of making ZnCl₂, GaCl₃ and InCl₃ from their metals' oxides and Cl₂, with O₂ given off, were compared with measured ones, at 298 K and with r²SCAN's harmonic modes. HSE06's were 0.06 eV off for each Cl (a root mean square; 25% of these small enthalpies), within our bar of 0.2 eV, r²SCAN's 28%, DD-PBE0's 24% and HISS's 9%. HSE06's changes between metals were off by 12% of the measured changes, within our bar of 50%. None has dispersion, which would lower these open crystals, so errors may cancel there. HSE06's gap of amorphous InGaZnO₄ is 21% under measured ones, and DD-PBE0's and HISS's are 8 to 9% over.", "cell": {"atoms": "In12 Ga36 Zn24 O96", "side_Å": 12.93, "film's_density_g/cm³": 5.48}, "site": "cell 7, site 104, an O that was chosen at random, apart from its cell's others", "cell's_gap_eV": {"r²SCAN": 1.64, "HSE06": 2.83, "DD-PBE0": 3.98, "HISS": 3.75, "HSE06, relaxed": 2.88}, "calculated_static_permittivity_in_the_correction": 11.3, "charges": [{"charge": "−1", "starting_structures": "45", "it_is": "a chloride ion", "its_anions": [{"atom": "Cl", "its_metals_(and_how_many_O_each_has)": "Ga at 2.40 Å (4 O), Zn at 2.68 Å (5 O)", "Bader_charge_e": -0.71}], "from_the_chosen_site_Å": 4.94, "film's_change": {"furthest_move": "O by 0.59 Å", "move_over_0.5_Å": "1 O"}, "atoms_within_3.5_Å_xyz": "Cl 0.00 0.00 0.00; Ga -0.85 0.57 -2.17; Zn 0.07 0.38 2.65; Ga 2.33 -0.97 1.20; O -2.24 -0.61 -1.59; O 1.96 0.59 2.03; O -1.19 2.29 -1.60; O 1.48 -2.58 0.79; In -0.73 2.98 0.24; O -0.62 2.18 2.15; Zn -1.62 -2.45 -1.19; O 0.62 0.03 -3.12; O -0.70 -1.73 2.61; O 3.04 -0.94 -0.52; Zn 1.97 -2.58 -1.18; O 1.34 3.19 -0.13; Zn 2.43 2.21 1.14", "its_own_atoms'_wavenumbers_cm⁻¹": [276, 151, 117], "formation_energy_eV": {"r²SCAN": -1.12, "HSE06": -0.96, "DD-PBE0": -1.48, "HISS": -1.42, "HSE06, relaxed": -1.0}, "of_which_the_images'_correction_in_r²SCAN_eV": 0.14, "to_add_for_a_free_energy_eV": {"against": "1 bar of Cl₂", "100 °C": 0.33}}], "note_on_the_runs": "A run of rough relaxations has up to four, with the time of all and the steps of the longest.", "run_times": ["rough r²SCAN relaxations of a search, in our DFT code, 13 runs (168 to 169 atoms): 65 to 2,595 s each on 4 vCPUs (AMD EPYC, Intel Xeon).", "relaxations with a learned potential, and not DFT (169 atoms): 8 s on one shared H100.", "r²SCAN relaxation and single point, in our DFT code (169 atoms): 267 s on 8 vCPUs (Intel Xeon).", "single points in HSE06, DD-PBE0, HISS, with the search for lower states, in our DFT code (169 atoms): 71 s on one H100.", "HSE06 relaxation and single point, in our DFT code (169 atoms): 23 s on one H100.", "r²SCAN force constants by finite differences, in our DFT code, 2 runs (168 to 169 atoms): 239 to 791 s each on 8 vCPUs (AMD EPYC, Intel Xeon).", "the molecule Cl₂ in each method, with its modes, in our DFT code (2 atoms): 507 s on 8 vCPUs (Intel Xeon).", "rough r²SCAN relaxations of a search, in our DFT code (168 atoms): 10 s on one H200.", "r²SCAN relaxation and single point, in our DFT code (168 atoms): 14 s on one H200.", "single points in HSE06, DD-PBE0, HISS, with the search for lower states, in our DFT code (168 atoms): 38 s on one H200.", "HSE06 relaxation and single point, in our DFT code (168 atoms): 30 s on one H200.", "single points in r²SCAN, HSE06, DD-PBE0, HISS, with the search for lower states, in our DFT code (168 atoms): 137 s on one H200.", "single points in HSE06, with the search for lower states, in our DFT code (168 atoms): 41 s on one H200."]}